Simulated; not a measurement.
{"formula": "LaYMo2O8", "space_group": "I-4", "property": "Bader charges", "method": {"name": "r²SCAN+U (U = 2.7 eV on Mo), with Bader's analysis of the density", "program": "our DFT code", "known_error": "In our tests on over 100 crystals, our DFT code's and VASP's mean charges of an element differed by 0.01 e in the median, and by about 0.3 e at most, in perchlorates, where our DFT code's match a calculation with all the electrons."}, "notes": ["A Bader charge is not an oxidation state: in a salt it's usually smaller, and in an alloy it also counts how the atoms share the space.", "Our own script averages the atoms' charges, and gives any maximum of the density on a bond between two like atoms of a non-metal or metalloid to those atoms.", "The remaining notes are on the crystal's structure and ground state.", "The gap in r²SCAN+U may be too narrow, but a U on Mo or W can also open a gap in a crystal that is really a metal.", "r²SCAN+U can choose the wrong magnetic order, or give one to a crystal that really has none.", "A U can give moments to a compound with one d electron that really has none, as it does the metal SrVO₃, and VO₂, whose ions really pair."], "values": {"mean_charges_e": {"La": 2.24, "Y": 2.32, "Mo": 2.55, "O": -1.21}, "mean_basin_volumes_Å3": {"La": 17.1, "Y": 12.2, "Mo": 11.0, "O": 13.5}}, "structure": {"cell": {"a": 5.304, "c": 11.351}, "sites": [["La", "2a", 0, 0, 0], ["Y", "2c", 0, 0.5, 0.25], ["Mo", "2b", 0, 0, 0.5], ["Mo", "2d", 0, 0.5, 0.75], ["O", "8g", 0.1529, 0.2577, 0.4166], ["O", "8g", 0.1742, 0.7509, 0.8281]], "relaxed_in": "r²SCAN+U (U = 2.7 eV on Mo)", "starting_structure": "a calculated one from the Alexandria database"}, "ground_state": {"method": "r²SCAN+U", "program": "our DFT code", "energy_above_hull_meV_per_atom": 35, "magnetic_order": "antiferromagnetic"}, "run_times": {"this_property": ["Our DFT code, r²SCAN+U single point with Bader charges (24 atoms, 128 k-points, spin-polarised): 1.8 min on 16 vCPUs (AMD EPYC)."]}}